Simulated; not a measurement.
{"series": "Ions by the loss of H from TaH2Clₙ, in the gas", "what_changes": "the number of Cl ligands, n", "about": "These values are gathered from the members' own records, and the series may have further members that aren't given here. A pair of members is compared in the methods that have both. The methods disagree on it if two put it in opposite orders, each by more than any stated margin, and it's otherwise too close to tell if one is within that margin. Signs are counted likewise. A percentage is null where the mean size is within the margin. Agreement between methods doesn't show that they're right.", "quantities": [{"quantity": "the threshold at 0 K of dissociative attachment, with the electron on what is lost, in eV", "methods_and_checks": ["A threshold is the least energy that an electron has to bring for the parts at rest, with no barrier or resonance calculated, and a negative one means that the step gives out energy. Single points in PySCF, in a triple-zeta basis with diffuse functions (quadruple zeta for CCSD(T)), on ωB97X-D3(BJ) structures, with a shared spin–orbit shift and, unless the value is vertical, zero-point energy. A member may never have been made. Each ion has the lowest form that any start reached. Other isomers weren't searched for, and may lie lower. Thresholds of attachment aren't checked against measurements."], "members": [{"member": "e⁻ + TaH2 → TaH + H⁻", "note": "The methods disagree on the spin of TaH: the quintet is lower in PBE0-D3(BJ) and r²SCAN-D4, by up to 0.21 eV. The relaxed TaH is taken as the triplet in every method. The doublet of TaH2 lies too close to its quartet to be sure of its spin.", "ωB97M-V": 1.96, "PBE0-D3(BJ)": 2.37, "r²SCAN-D4": 2.23, "B2GP-PLYP-D3(BJ)": 2.19, "CCSD(T)": 1.97}, {"member": "e⁻ + TaH2Cl → TaHCl + H⁻", "note": "The doublet of TaHCl lies too close to its quartet to be sure of its spin.", "ωB97M-V": 2.51, "PBE0-D3(BJ)": 2.54, "r²SCAN-D4": 2.52, "B2GP-PLYP-D3(BJ)": 2.68, "CCSD(T)": 2.5}, {"member": "e⁻ + TaH2Cl2 → TaHCl2 + H⁻", "ωB97M-V": 2.25, "PBE0-D3(BJ)": 2.29, "r²SCAN-D4": 2.26, "B2GP-PLYP-D3(BJ)": 2.43, "CCSD(T)": 2.25}, {"member": "e⁻ + TaH2Cl3 → TaHCl3 + H⁻", "ωB97M-V": 1.72, "PBE0-D3(BJ)": 1.91, "r²SCAN-D4": 1.93, "B2GP-PLYP-D3(BJ)": 2.03, "CCSD(T)": 1.85}], "agreement": {"margin": 0.05, "all methods": {"on_each_member's_sign": {"agree": 4, "disagree": 0}, "on_each_pair's_order": {"agree": 5, "disagree": 1}}, "PBE0-D3(BJ) against ωB97M-V": {"on_each_member's_sign": {"agree": 4, "disagree": 0}, "on_each_pair's_order": {"agree": 5, "disagree": 1}, "mean_difference": 0.168, "mean_absolute_difference_as_percent_of_the_mean_size": 7.9, "mean_absolute_difference_in_changes_between_members_as_percent_of_their_mean_size": 48.5}, "r²SCAN-D4 against ωB97M-V": {"on_each_member's_sign": {"agree": 4, "disagree": 0}, "on_each_pair's_order": {"agree": 5, "disagree": 0, "too_close_to_tell": 1}, "mean_difference": 0.125, "mean_absolute_difference_as_percent_of_the_mean_size": 5.9, "mean_absolute_difference_in_changes_between_members_as_percent_of_their_mean_size": 36.8}, "B2GP-PLYP-D3(BJ) against ωB97M-V": {"on_each_member's_sign": {"agree": 4, "disagree": 0}, "on_each_pair's_order": {"agree": 6, "disagree": 0}, "mean_difference": 0.223, "mean_absolute_difference_as_percent_of_the_mean_size": 10.5, "mean_absolute_difference_in_changes_between_members_as_percent_of_their_mean_size": 17.7}, "CCSD(T) against ωB97M-V": {"on_each_member's_sign": {"agree": 4, "disagree": 0}, "on_each_pair's_order": {"agree": 6, "disagree": 0}, "mean_difference": 0.0325, "mean_absolute_difference_as_percent_of_the_mean_size": 1.8, "mean_absolute_difference_in_changes_between_members_as_percent_of_their_mean_size": 16.2}}}, {"quantity": "the threshold at 0 K of dissociative ionisation, in eV", "methods_and_checks": ["A threshold is the least energy that an electron has to bring for the parts at rest, with no barrier or resonance calculated, and a negative one means that the step gives out energy. Single points in PySCF, in a triple-zeta basis with diffuse functions (quadruple zeta for CCSD(T)), on ωB97X-D3(BJ) structures, with a shared spin–orbit shift and, unless the value is vertical, zero-point energy. A member may never have been made. Each ion has the lowest form that any start reached. Other isomers weren't searched for, and may lie lower. The check that follows covers only the members that are marked as within it. On 16 measured thresholds of dissociative ionisation (of halomethanes, three hydrides and three carbonyls), ωB97M-V is off by a mean of 0.25 eV (2.1%), which passes the limit of 3% that was set beforehand, as do its trends."], "members": [{"member": "e⁻ + TaH2 → TaH⁺ + H + 2 e⁻", "note": "The doublet of TaH2 lies too close to its quartet to be sure of its spin.", "ωB97M-V": 10.05, "PBE0-D3(BJ)": 10.05, "r²SCAN-D4": 10.12, "B2GP-PLYP-D3(BJ)": 9.92, "CCSD(T)": 10.01}, {"member": "e⁻ + TaH2Cl → TaHCl⁺ + H + 2 e⁻", "ωB97M-V": 10.71, "PBE0-D3(BJ)": 10.6, "r²SCAN-D4": 10.65, "B2GP-PLYP-D3(BJ)": 10.59, "CCSD(T)": 10.7}, {"member": "e⁻ + TaH2Cl2 → TaHCl2⁺ + H + 2 e⁻", "ωB97M-V": 10.84, "PBE0-D3(BJ)": 10.69, "r²SCAN-D4": 10.7, "B2GP-PLYP-D3(BJ)": 10.69, "CCSD(T)": 10.82}, {"member": "e⁻ + TaH2Cl3 → TaHCl3⁺ + H + 2 e⁻", "ωB97M-V": 9.92, "PBE0-D3(BJ)": 9.84, "r²SCAN-D4": 9.87, "B2GP-PLYP-D3(BJ)": 9.79, "CCSD(T)": 9.91}], "agreement": {"margin": 0.05, "all methods": {"on_each_member's_sign": {"agree": 4, "disagree": 0}, "on_each_pair's_order": {"agree": 5, "disagree": 0, "too_close_to_tell": 1}}, "PBE0-D3(BJ) against ωB97M-V": {"on_each_member's_sign": {"agree": 4, "disagree": 0}, "on_each_pair's_order": {"agree": 6, "disagree": 0}, "mean_difference": -0.085, "mean_absolute_difference_as_percent_of_the_mean_size": 0.8, "mean_absolute_difference_in_changes_between_members_as_percent_of_their_mean_size": 14.0}, "r²SCAN-D4 against ωB97M-V": {"on_each_member's_sign": {"agree": 4, "disagree": 0}, "on_each_pair's_order": {"agree": 5, "disagree": 0, "too_close_to_tell": 1}, "mean_difference": -0.045, "mean_absolute_difference_as_percent_of_the_mean_size": 0.8, "mean_absolute_difference_in_changes_between_members_as_percent_of_their_mean_size": 18.7}, "B2GP-PLYP-D3(BJ) against ωB97M-V": {"on_each_member's_sign": {"agree": 4, "disagree": 0}, "on_each_pair's_order": {"agree": 6, "disagree": 0}, "mean_difference": -0.133, "mean_absolute_difference_as_percent_of_the_mean_size": 1.3, "mean_absolute_difference_in_changes_between_members_as_percent_of_their_mean_size": 2.6}, "CCSD(T) against ωB97M-V": {"on_each_member's_sign": {"agree": 4, "disagree": 0}, "on_each_pair's_order": {"agree": 6, "disagree": 0}, "mean_difference": -0.02, "mean_absolute_difference_as_percent_of_the_mean_size": 0.2, "mean_absolute_difference_in_changes_between_members_as_percent_of_their_mean_size": 2.9}}}, {"quantity": "the threshold at 0 K of dissociative attachment, with the electron on what remains, in eV", "methods_and_checks": ["A threshold is the least energy that an electron has to bring for the parts at rest, with no barrier or resonance calculated, and a negative one means that the step gives out energy. Single points in PySCF, in a triple-zeta basis with diffuse functions (quadruple zeta for CCSD(T)), on ωB97X-D3(BJ) structures, with a shared spin–orbit shift and, unless the value is vertical, zero-point energy. A member may never have been made. Each ion has the lowest form that any start reached. Other isomers weren't searched for, and may lie lower. Thresholds of attachment aren't checked against measurements."], "members": [{"member": "e⁻ + TaH2 → TaH⁻ + H", "note": "The doublet of TaH2 lies too close to its quartet to be sure of its spin.", "ωB97M-V": 2.02, "PBE0-D3(BJ)": 2.07, "r²SCAN-D4": 2.14, "B2GP-PLYP-D3(BJ)": 2.05, "CCSD(T)": 1.89}, {"member": "e⁻ + TaH2Cl → TaHCl⁻ + H", "note": "The methods disagree on the spin of TaHCl⁻: the quintet is lower in PBE0-D3(BJ) and r²SCAN-D4, by up to 0.13 eV. The relaxed TaHCl⁻ is taken as the triplet in every method.", "ωB97M-V": 1.8, "PBE0-D3(BJ)": 1.95, "r²SCAN-D4": 2.11, "B2GP-PLYP-D3(BJ)": 1.8, "CCSD(T)": 1.76}, {"member": "e⁻ + TaH2Cl2 → TaHCl2⁻ + H", "note": "The doublet of TaHCl2⁻ lies too close to its quartet to be sure of its spin.", "ωB97M-V": 1.91, "PBE0-D3(BJ)": 1.74, "r²SCAN-D4": 1.85, "B2GP-PLYP-D3(BJ)": 1.93, "CCSD(T)": 1.9}, {"member": "e⁻ + TaH2Cl3 → TaHCl3⁻ + H", "ωB97M-V": 0.76, "PBE0-D3(BJ)": 0.86, "r²SCAN-D4": 1.03, "B2GP-PLYP-D3(BJ)": 0.97, "CCSD(T)": 0.93}], "agreement": {"margin": 0.05, "all methods": {"on_each_member's_sign": {"agree": 4, "disagree": 0}, "on_each_pair's_order": {"agree": 3, "disagree": 1, "too_close_to_tell": 2}}, "PBE0-D3(BJ) against ωB97M-V": {"on_each_member's_sign": {"agree": 4, "disagree": 0}, "on_each_pair's_order": {"agree": 5, "disagree": 1}, "mean_difference": 0.0325, "mean_absolute_difference_as_percent_of_the_mean_size": 7.2, "mean_absolute_difference_in_changes_between_members_as_percent_of_their_mean_size": 26.0}, "r²SCAN-D4 against ωB97M-V": {"on_each_member's_sign": {"agree": 4, "disagree": 0}, "on_each_pair's_order": {"agree": 4, "disagree": 1, "too_close_to_tell": 1}, "mean_difference": 0.16, "mean_absolute_difference_as_percent_of_the_mean_size": 11.7, "mean_absolute_difference_in_changes_between_members_as_percent_of_their_mean_size": 32.4}, "B2GP-PLYP-D3(BJ) against ωB97M-V": {"on_each_member's_sign": {"agree": 4, "disagree": 0}, "on_each_pair's_order": {"agree": 6, "disagree": 0}, "mean_difference": 0.065, "mean_absolute_difference_as_percent_of_the_mean_size": 4.0, "mean_absolute_difference_in_changes_between_members_as_percent_of_their_mean_size": 16.5}, "CCSD(T) against ωB97M-V": {"on_each_member's_sign": {"agree": 4, "disagree": 0}, "on_each_pair's_order": {"agree": 5, "disagree": 0, "too_close_to_tell": 1}, "mean_difference": -0.0025, "mean_absolute_difference_as_percent_of_the_mean_size": 5.4, "mean_absolute_difference_in_changes_between_members_as_percent_of_their_mean_size": 23.9}}}]}